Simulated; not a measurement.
{"formula": "SrAu2GaSn", "space_group": "I-4m2", "property": "electric field gradients and quadrupole couplings", "method": {"name": "r²SCAN", "program": "dft", "known_error": "These runs use's own PAW data, which differ from the ground state's."}, "notes": ["The gradients are for atoms at rest. Vzz is the tensor's principal value of largest size. A coupling is the size of eQVzz/h, for the isotope's tabulated quadrupole moment Q (Stone, IAEA, INDC(NDS)-0833, 2021).", "Spin–orbit coupling is left out, which can move the gradients at and beside Au and Sn. In our tests it moved some heavy elements' by next to nothing, and Bi's in Bi₂Se₃ by over half."], "caution": "Some of these results are doubtful; see the notes after them.", "structure": {"cell": {"a": 4.48, "c": 11.719}, "sites": [["Sr", "2a", 0, 0, 0], ["Au", "4e", 0, 0, 0.3823], ["Ga", "2c", 0, 0.5, 0.25], ["Sn", "2d", 0, 0.5, 0.75]], "relaxed_in": "r²SCAN", "starting_structure": "a calculated one from the Alexandria database"}, "values": {"sites": {"Sr": {"Vzz_1e21_V_per_m2": 4.57, "asymmetry": 0.0, "isotope": "87Sr", "quadrupole_coupling_size_MHz": 33.7, "highest_NQR_line_MHz": 5.61}, "Au": {"Vzz_1e21_V_per_m2": -9.95, "asymmetry": 0.85, "Vzz_axis": "along c (towards a neighbouring Au)", "isotope": "197Au", "quadrupole_coupling_size_MHz": 132, "highest_NQR_line_MHz": 73.3}, "Ga": {"Vzz_1e21_V_per_m2": -3.44, "asymmetry": 0.0, "isotope": "69Ga", "quadrupole_coupling_size_MHz": 14.2, "highest_NQR_line_MHz": 7.11}, "Sn": {"Vzz_1e21_V_per_m2": -10.4, "asymmetry": 0.0}}}, "ground_state": {"method": "r²SCAN", "program": "dft", "energy_above_hull_meV_per_atom": 53, "magnetic_order": "none"}, "notes_on_the_results": {"notes": ["By Löwdin's projections in the DFT code, Au's d orbitals hold 9.62 electrons, and dxy + dx²−y² − (dxz + dyz)/2 − dz² is −0.03, with z along the axis of Vzz. These counts move charge from anions to cations, so they compare only between sites with like neighbours, and to about 0.03 electron. A positive imbalance makes Vzz more positive, but uneven p orbitals, which aren't counted, often outweigh it.", "The gradient at Au is less sure than the known error says. Those of linear gold(I) were 11 to 38% too small, and those of square-planar gold(III) up to 1.9 mm/s off, most of all where the measured one is near zero.", "At Sr, Ga and Sn, a coarser mesh of k-points may change the gradient by up to a quarter, or by 0.04 × 10²¹ V/m² where it is small.", "Where the asymmetry is near 1, Vzz's sign and axis say little.", "The remaining notes are on the crystal's structure and ground state.", "The crystal lies 53 meV per atom above another structure of this formula, one from OQMD in space group P4/nmm."]}, "run_times": {"this_property": ["r²SCAN single point with electric field gradients (5 atoms, 3,888 k-points): 95 s on 4 vCPUs (Intel Xeon).", "r²SCAN single point with electric field gradients on a coarser k-mesh as a check (5 atoms, 1,600 k-points): 56 s on 4 vCPUs (Intel Xeon).", "r²SCAN single point (5 atoms, 864 k-points): 23 s on 4 vCPUs (AMD EPYC).", "Together these used 12 vCPU-minutes."]}}